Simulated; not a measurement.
{"molecule": "IrHCl", "what": "The cross section and rate for the ionisation of chlorohydridoiridium by electrons, with its polarisability, in the gas", "formula": "HClIr", "about": "Each species is calculated as one molecule in vacuum, in its lowest form found. Molecules are chosen to fill series, and some have never been made.", "series": ["The ions of MHCl, in the gas", "The ions of IrClX, in the gas", "The ions of IrHX, in the gas", "The ions of IrHₙCl, in the gas", "The ions of IrH₂₋ₙClₙ, in the gas", "The ions of IrHClₙ, in the gas"], "method": {"structure": "The lowest form found of the neutral, a doublet, from starts that the learned potential OrbMol-v2 proposed. It was relaxed in ωB97X-D3(BJ), in PySCF.", "cross_section": "The binary-encounter-Bethe (BEB) model of Kim and Rudd (Phys. Rev. A 50, 3954), a formula with no fitted constant, on the binding and kinetic energies of Hartree–Fock orbitals from PySCF 2.15.1. Those are in def2-TZVP. The level with the largest share (91%) of the orbital that ωB97X-D3(BJ)'s ion lacks is moved to ωB97M-V's vertical ionisation energy, as is any that lies above that, and the others keep Hartree–Fock's energies, which are often too deep. The rates depend strongly on those levels, so they're rougher than the peak. It's the total over all the ions that a collision gives, but leaves out excitation followed by autoionisation. Orbitals of like energies are listed together. Atoms beyond Ne have that basis uncontracted, and SBKJC core potentials, after Huo and Kim (Chem. Phys. Lett. 319, 576). Ionisation from those cores is left out.", "on_G₀W₀'s_levels": "The same sum, on ωB97X-D3(BJ)'s orbitals in that basis, with their binding energies from PySCF's G₀W₀ (density-fitted, by analytic continuation), and with no level moved. Each estimates a band of the photoelectron spectrum, without spin–orbit coupling, though beyond about 20 eV a real band often breaks up into satellites. Levels that DFT puts deeper than 40 eV only keep DFT's energies, and are marked so. A level's make-up is Löwdin's, in the free atoms' orbitals. Each spin has levels of its own, which only roughly stand for the ion's multiplets.", "dipole_and_polarisability": "ωB97M-V without its VV10 term, in PySCF, with all electrons in x2c-TZVPPall and diffuse functions. The polarisability is the electronic part alone, from the dipole in small static fields."}, "checks_against_measurements": ["On 1 measured peak cross section of a transition metal's compound, BEB on Hartree–Fock's levels is off by 0.30 Å² (2.0%), but that is too few to judge. BEB on G₀W₀'s levels is off by 9.7%.", "The rates, and the cross sections away from the peak, aren't checked.", "On 23 measured first photoelectron bands of transition metals' compounds (mostly closed shells), G₀W₀ is off by a mean of 0.25 eV (2.6%) and at most 0.7 eV, which passes the limit of 5% that was set beforehand. Their deeper levels aren't checked.", "On 16 measured polarisabilities (of hydrides, halides, three metallocenes and OsO4), ωB97M-V is off by a mean of 0.31 Å³ (3.6%), which passes the limit of 6% that was set beforehand, as do its trends. It had no case like this one, so this counts as unchecked."], "vertical_ionisation_energy_eV": {"ωB97M-V": 9.17, "PBE0-D3(BJ)": 9.08, "r²SCAN-D4": 9.01, "B2GP-PLYP-D3(BJ)": 9.19, "CCSD(T)": 9.13}, "Hartree–Fock_orbitals_[binding_eV,kinetic_eV,electrons]": [[10.2, 44.7, 2, "moved to the ionisation energy"], [10.4, 40.8, 2], [11.4, 58.0, 1], [11.6, 37.2, 1], [12.0, 57.9, 1], [13.0, 30.8, 1], [13.3, 36.3, 1], [13.6, 40.8, 2], [13.7, 31.8, 2], [14.1, 28.4, 1], [14.4, 37.3, 1], [28.4, 15.6, 2], [65.9, 60.3, 3], [67.7, 59.8, 3], [114.2, 45.6, 2]], "BEB_cross_section_Å²": {"10 eV": 0.107, "12 eV": 0.576, "15 eV": 1.88, "20 eV": 4.31, "30 eV": 7.27, "50 eV": 9.48, "70 eV": 9.84, "100 eV": 9.51, "200 eV": 7.53, "500 eV": 4.43, "1000 eV": 2.68}, "its_peak": {"eV": 71, "Å²": 9.84}, "BEB_rate_coefficient_for_Maxwellian_electrons_m³_per_s": {"kT = 2 eV": {"value": 3.2e-16, "with_the_methods'_highest_and_lowest_ionisation_energies": [3.2e-16, 3.4e-16]}, "kT = 3 eV": {"value": 2.5e-15, "with_the_methods'_highest_and_lowest_ionisation_energies": [2.5e-15, 2.6e-15]}, "kT = 5 eV": {"value": 1.5e-14, "with_the_methods'_highest_and_lowest_ionisation_energies": [1.5e-14, 1.6e-14]}, "kT = 10 eV": {"value": 7.5e-14, "with_the_methods'_highest_and_lowest_ionisation_energies": [7.5e-14, 7.6e-14]}}, "on_G₀W₀'s_levels": {"G₀W₀_levels_[binding_eV,kinetic_eV,electrons,make-up]": [[9.0, 47.8, 2, "62% Ir 5d, 34% Cl 3p"], [9.4, 46.3, 2, "57% Ir 5d, 40% Cl 3p"], [9.6, 56.4, 1, "100% Ir 5d"], [10.2, 56.6, 1, "100% Ir 5d"], [10.5, 45.4, 1, "68% Ir 5d, 21% Ir 6s"], [12.1, 30.3, 2, "64% Cl 3p, 32% Ir 5d"], [12.2, 33.1, 2, "58% Cl 3p, 40% Ir 5d"], [13.2, 34.1, 2, "48% Cl 3p, 36% Ir 5d"], [13.4, 26.8, 1, "34% H 1s, 24% Cl 3p"], [13.6, 30.6, 1, "33% Ir 5d, 31% H 1s"], [24.3, 15.8, 2, "92% Cl 3s"], [59.5, 60.6, 4, "99% Ir 5p", "DFT's"], [60.1, 60.4, 2, "100% Ir 5p", "DFT's"], [102.8, 46.7, 2, "99% Ir 5s", "DFT's"]], "BEB_cross_section_Å²": {"10 eV": 0.222, "12 eV": 1.0, "15 eV": 2.81, "20 eV": 5.54, "30 eV": 8.78, "50 eV": 11.0, "70 eV": 11.3, "100 eV": 10.9, "200 eV": 8.49, "500 eV": 4.95, "1000 eV": 2.99}, "its_peak": {"eV": 68, "Å²": 11.4}, "BEB_rate_coefficient_for_Maxwellian_electrons_m³_per_s": {"kT = 2 eV": 5.2e-16, "kT = 3 eV": 3.7e-15, "kT = 5 eV": 2.1e-14, "kT = 10 eV": 9.3e-14}, "agreement": "Its first level, at 8.95 eV, is 3% below ωB97M-V's vertical ionisation energy without its spin–orbit shift. Its peak is 15% above that on Hartree–Fock's levels, and its rate at kT = 3 eV is 46% above theirs."}, "in_ωB97M-V": {"dipole_moment_D": 3.16, "mean_polarisability_Å³": "It has no value, since the dipole didn't change linearly with the field."}, "atoms_in_ωB97X-D3(BJ)_Å": "Ir 0.000 0.000 0.000; H 1.215 -0.858 -0.403; Cl -1.547 -0.623 -1.434", "run_times": ["ωB97X-D3(BJ) relaxations of a neutral species, with its vibrations, and its single points in four functionals and with spin–orbit coupling, and its ions at that structure, its Hartree–Fock orbitals and its dipole in small fields, in PySCF (3 atoms): 1,192 s on 4 vCPUs (Intel Xeon).", "ωB97X-D3(BJ) single points of a neutral and its cation, with the neutral's Hartree–Fock orbitals and G0W0 levels, in PySCF (3 atoms): 37 s on 4 vCPUs (AMD EPYC)."]}